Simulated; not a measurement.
{"formula": "Y6IrO12", "space_group": "R-3", "property": "orbital make-up of the electronic states", "method": {"name": "r²SCAN, with Löwdin's projections of the states", "program": "our DFT code", "known_error": "In our tests on 61 crystals, our DFT code and VASP agreed within 0.05 eV on a centre and 1 point on a share nine times in ten, but another choice of orbitals often changes a share by 10 to 60% of itself, and typically moves a centre by 0.1 eV, or by 0.3 for an early metal's d and 0.7 for a metal's p."}, "notes": ["Our DFT code projects the states on free atoms' orbitals, made orthogonal by Löwdin's method, and our own script averages over energy, so counts and shares are approximate.", "A shell's centre is the mean energy of the middle 80% of its filled states, over all its element's atoms, and its marks are the means around their 10% and 90% points. Its count includes its share of the bonds, so a formally empty shell has one too.", "What a shell has below the lowest energy that is counted, as in the 2s bands of N, O and F, is left out, so its count can be short.", "Energies are from the valence-band top, and states are counted down to −12 eV. A shell may have gaps between its marks, so its centre is a mean and needn't be a level. Weight in a distant band can pull a mark far out, and the centre too.", "The shares of the highest filled and the lowest empty state are means over any states that are degenerate with them. Those within 0.3 eV can differ, since a flatter band nearby can outweigh that state.", "The rest of the states lies in shells that aren't named, such as most elements' outer s, or in no orbital, as between the atoms. Most metals' empty p shells aren't projected on, so their neighbours' counts and shares take in part of that weight.", "The d shell of Y is wide enough to take in part of the neighbours' states, so its weight in the filled states can be too high.", "These states are calculated without spin–orbit coupling, which would split Ir 5d.", "The remaining notes are on the crystal's structure and ground state.", "With spin–orbit coupling a gap in r²SCAN is usually too narrow, so it needn't be nearer the real one than the gap without.", "The magnetic orders were compared without spin–orbit coupling, which is strong on Ir, and can change which is lowest.", "r²SCAN can choose the wrong magnetic order, or give one to a crystal that really has none."], "caution": "The crystal's structure or ground state is in some doubt; see the notes after the results.", "structure": {"cell": {"a": 9.756, "c": 9.324}, "sites": [["Y", "18f", 0.0427, 0.2547, 0.6443], ["Ir", "3a", 0, 0, 0], ["O", "18f", 0.0325, 0.2241, 0.401], ["O", "18f", 0.0413, 0.1859, 0.8892]], "relaxed_in": "r²SCAN", "starting_structure": "a calculated one from the Alexandria database"}, "values": {"filled_shells": {"Y 4d": {"electrons_per_atom": 1.2, "centre_eV": -2.45, "lower_mark_eV": -4.1, "upper_mark_eV": -1.1}, "Ir 5d": {"electrons_per_atom": 6.0, "centre_eV": -4.76, "lower_mark_eV": -6.1, "upper_mark_eV": -0.3}, "O 2p": {"electrons_per_atom": 4.9, "centre_eV": -2.03, "lower_mark_eV": -4.4, "upper_mark_eV": -0.6}}, "shares_within_0.3_eV_of_the_valence_band_top_percent": {"O 2p": 67, "Ir 5d": 27, "Y 4d": 3, "the rest": 3}, "shares_within_0.3_eV_of_the_conduction_band_bottom_percent": {"Ir 5d": 51, "O 2p": 42, "Y 4d": 4, "the rest": 3}, "shares_of_the_highest_filled_state_percent": {"O 2p": 66, "Ir 5d": 30, "Y 4d": 2, "the rest": 3}, "shares_of_the_lowest_empty_state_percent": {"Ir 5d": 52, "O 2p": 40, "Y 4d": 3, "the rest": 4}}, "ground_state": {"method": "r²SCAN", "program": "our DFT code", "energy_above_hull_meV_per_atom": 0, "magnetic_order": "antiferromagnetic"}, "notes_on_the_results": {"notes": ["The remaining notes are on the crystal's structure and ground state.", "The ground state's band edges weren't searched for again with spin–orbit coupling, so its gap with that may be too wide.", "Without a U, the gap in r²SCAN of a compound with moments on an open d shell can be several times too narrow."]}, "run_times": {"this_property": ["Our DFT code, r²SCAN single point with density of states (38 atoms, 48 k-points, 405-point k-mesh for the density of states, spin-polarised): 4.7 min on 16 vCPUs (Intel Xeon)."]}}